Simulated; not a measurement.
{"formula": "LaOCl", "space_group": "P4/nmm", "property": "cell", "units": {"volume": "Å³ per atom", "a": "Å", "c": "Å"}, "notes": ["The measured volume is a single paper's, mostly at room temperature, and other papers' can differ from it by 1 or 2%.", "A calculated cell leaves out zero-point and thermal expansion, unless its method names them.", "The starting structure is a measured one from the Crystallography Open Database, with 6 atoms in the primitive cell.", "A method without structure_from relaxed the crystal itself. Its time sums all of its runs on this crystal, with any search of magnetic orders. A method with structure_from starts from that ground state, whose runs its time leaves out, and so does one with relaxed_again_from, which then relaxes the crystal by its own method. Runs on elements and free atoms, which many crystals share, are mostly left out too. Machines differ, so like runs' times can differ severalfold. K-points are counted before symmetry."], "calculated": {"the local density approximation": [{"method": "LDA", "program": "our DFT code", "values": {"volume": 18.33, "a": 4.034, "c": 6.759}, "vCPU_hours": 0.026, "longest_run": "Our DFT code, LDA relaxation (6 atoms, 96 k-points, 5 steps): 5 s on 4 vCPUs (AMD EPYC)"}], "GGAs": [{"method": "AM05", "program": "VASP 6.6.1", "values": {"volume": 19.13, "a": 4.082, "c": 6.89}}, {"method": "BLYP", "program": "our DFT code", "values": {"volume": 20.92, "a": 4.19, "c": 7.148}, "vCPU_hours": 0.023, "longest_run": "Our DFT code, BLYP single point (6 atoms, 294 k-points): 6 s on 4 vCPUs (AMD EPYC)"}, {"method": "PBE", "program": "VASP 6.6.1", "values": {"volume": 19.9, "a": 4.132, "c": 6.994}}, {"method": "PBE", "program": "our DFT code", "values": {"volume": 19.91, "a": 4.133, "c": 6.993}, "vCPU_hours": 0.022, "longest_run": "Our DFT code, PBE single point with band energies (6 atoms, 72 k-points, bands at 66 k-points): 6 s on 4 vCPUs (AMD EPYC)"}, {"method": "PBEsol", "program": "our DFT code", "values": {"volume": 18.92, "a": 4.072, "c": 6.844}, "vCPU_hours": 0.027, "longest_run": "Our DFT code, PBEsol single point with band energies (6 atoms, 72 k-points, bands at 70 k-points): 8 s on 4 vCPUs (Intel Xeon)"}, {"method": "PBEsol", "program": "VASP 6.6.1", "values": {"volume": 18.91, "a": 4.07, "c": 6.85}}, {"method": "revPBE", "program": "our DFT code", "values": {"volume": 20.56, "a": 4.159, "c": 7.134}, "vCPU_hours": 0.026, "longest_run": "Our DFT code, revPBE single point with band energies (6 atoms, 72 k-points, bands at 3 k-points): 7 s on 4 vCPUs (Intel Xeon)"}, {"method": "RPBE", "program": "our DFT code", "values": {"volume": 20.86, "a": 4.166, "c": 7.211}, "vCPU_hours": 0.022, "longest_run": "Our DFT code, RPBE relaxation (6 atoms, 72 k-points, 8 steps): 6 s on 4 vCPUs (AMD EPYC)"}], "GGAs with dispersion forces": [{"method": "BEEF-vdW", "program": "VASP 6.6.1", "values": {"volume": 20.18, "a": 4.148, "c": 7.036}}, {"method": "optB86b-vdW", "program": "VASP 6.6.1", "values": {"volume": 19.27, "a": 4.095, "c": 6.896}}, {"method": "optB88-vdW", "program": "VASP 6.6.1", "values": {"volume": 19.53, "a": 4.115, "c": 6.919}}, {"method": "PBE+D3", "program": "our DFT code", "values": {"volume": 19.29, "a": 4.1, "c": 6.882}, "vCPU_hours": 0.021, "longest_run": "Our DFT code, PBE+D3 relaxation (6 atoms, 72 k-points, 6 steps): 4 s on 4 vCPUs (AMD EPYC)"}, {"method": "rev-vdW-DF2", "program": "VASP 6.6.1", "values": {"volume": 19.31, "a": 4.098, "c": 6.902}}, {"method": "revPBE+D3", "program": "our DFT code", "values": {"volume": 19.28, "a": 4.101, "c": 6.879}, "vCPU_hours": 0.021, "longest_run": "Our DFT code, revPBE+D3 relaxation (6 atoms, 72 k-points, 6 steps): 4 s on 4 vCPUs (AMD EPYC)"}, {"method": "rVV10", "program": "VASP 6.6.1", "values": {"volume": 19.9, "a": 4.144, "c": 6.954}}, {"method": "vdW-DF-cx", "program": "VASP 6.6.1", "values": {"volume": 19.03, "a": 4.078, "c": 6.867}}, {"method": "vdW-DF2", "program": "VASP 6.6.1", "values": {"volume": 20.99, "a": 4.212, "c": 7.099}}, {"method": "vdW-DF3-opt2", "program": "VASP 6.6.1", "values": {"volume": 19.2, "a": 4.09, "c": 6.887}}], "meta-GGAs": [{"method": "LAK", "program": "VASP 6.6.1", "values": {"volume": 20.2, "a": 4.16, "c": 7.001}}, {"method": "MS2", "program": "VASP 6.6.1", "values": {"volume": 19.33, "a": 4.099, "c": 6.902}}, {"method": "revTPSS", "program": "VASP 6.6.1", "values": {"volume": 19.45, "a": 4.113, "c": 6.898}}, {"method": "r²SCAN", "program": "our DFT code", "values": {"volume": 19.64, "a": 4.119, "c": 6.947}, "vCPU_hours": 0.047, "longest_run": "Our DFT code, r²SCAN relaxation (6 atoms, 72 k-points, 6 steps): 10 s on 4 vCPUs (AMD EPYC)"}, {"method": "r²SCAN", "program": "VASP 6.6.1", "values": {"volume": 19.61, "a": 4.116, "c": 6.945}}, {"method": "r²SCAN", "program": "ABINIT 10.8.3", "values": {"volume": 19.76, "a": 4.129, "c": 6.952}}, {"method": "r²SCAN+D3", "program": "our DFT code", "values": {"volume": 19.37, "a": 4.104, "c": 6.898}, "vCPU_hours": 0.028, "longest_run": "Our DFT code, r²SCAN+D3 relaxation (6 atoms, 72 k-points, 6 steps): 6 s on 4 vCPUs (AMD EPYC)"}, {"method": "r²SCAN+D4", "program": "our DFT code", "values": {"volume": 19.45, "a": 4.109, "c": 6.913}, "vCPU_hours": 0.024, "longest_run": "Our DFT code, r²SCAN+D4 single point (6 atoms, 384 k-points): 6 s on 4 vCPUs (AMD EPYC)"}, {"method": "r²SCAN+rVV10", "program": "our DFT code", "values": {"volume": 19.34, "a": 4.102, "c": 6.896}, "vCPU_hours": 0.027, "longest_run": "Our DFT code, r²SCAN+rVV10 single point (6 atoms, 384 k-points): 8 s on 4 vCPUs (Intel Xeon)"}, {"method": "SCAN", "program": "VASP 6.6.1", "values": {"volume": 19.44, "a": 4.102, "c": 6.929}}], "hybrid functionals": [{"method": "B3LYP", "program": "our DFT code", "values": {"volume": 20.41, "a": 4.165, "c": 7.06}, "vCPU_hours": 0.19, "longest_run": "Our DFT code, B3LYP relaxation (6 atoms, 32 k-points, 6 steps): 21 s on 16 vCPUs (Intel Xeon)"}, {"method": "HSE06", "program": "our DFT code", "values": {"volume": 19.59, "a": 4.113, "c": 6.946}, "vCPU_hours": 0.14, "longest_run": "Our DFT code, HSE06 relaxation (6 atoms, 32 k-points, 4 steps): 14 s on 16 vCPUs (Intel Xeon)"}, {"method": "HSE06", "program": "VASP 6.6.1", "values": {"volume": 19.53, "a": 4.106, "c": 6.952}}, {"method": "HSE06+D3", "program": "our DFT code", "values": {"volume": 18.78, "a": 4.068, "c": 6.807}, "vCPU_hours": 0.17, "longest_run": "Our DFT code, HSE06+D3 relaxation (6 atoms, 32 k-points, 5 steps): 17 s on 16 vCPUs (AMD EPYC)"}, {"method": "HSEsol", "program": "our DFT code", "values": {"volume": 18.91, "a": 4.073, "c": 6.84}, "vCPU_hours": 0.36, "longest_run": "Our DFT code, HSEsol relaxation (6 atoms, 32 k-points, 6 steps): 55 s on 16 vCPUs (AMD EPYC)"}, {"method": "PBE0", "program": "our DFT code", "values": {"volume": 19.57, "a": 4.113, "c": 6.94}, "vCPU_hours": 0.17, "longest_run": "Our DFT code, PBE0 single point with band energies (6 atoms, 75 k-points, bands at 1 k-point): 18 s on 16 vCPUs (AMD EPYC)"}, {"method": "r²SCAN0", "program": "our DFT code", "values": {"volume": 19.48, "a": 4.11, "c": 6.92}, "vCPU_hours": 0.16, "longest_run": "Our DFT code, r²SCAN0 relaxation (6 atoms, 32 k-points, 5 steps): 16 s on 16 vCPUs (Intel Xeon)"}, {"method": "r²SCANh", "program": "our DFT code", "values": {"volume": 19.58, "a": 4.115, "c": 6.937}, "vCPU_hours": 0.17, "longest_run": "Our DFT code, r²SCANh relaxation (6 atoms, 32 k-points, 4 steps): 15 s on 16 vCPUs (Intel Xeon)"}]}, "without_a_value": [{"methods": ["r²SCAN-L in VASP"], "why": "Our set-up doesn't run it."}, {"methods": ["OFR2 in VASP"], "why": "Our set-up doesn't run it."}]}